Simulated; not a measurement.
{"formula": "BaInSe2", "space_group": "P2_1/c", "property": "Bader charges", "method": {"name": "r²SCAN+rVV10, with Bader's analysis of the density", "program": "our DFT code", "known_error": "In our tests on over 100 crystals, our DFT code's and VASP's mean charges of an element differed by 0.01 e in the median, and by about 0.3 e at most, in perchlorates, where our DFT code's match a calculation with all the electrons."}, "notes": ["A Bader charge is not an oxidation state: in a salt it's usually smaller, and in an alloy it also counts how the atoms share the space.", "Our own script averages the atoms' charges, and gives any maximum of the density on a bond between two like atoms of a non-metal or metalloid to those atoms.", "Electrons between the atoms, as in an electride, count as an atom's unless the density has a maximum there."], "values": {"mean_charges_e": {"Ba": 1.45, "In": 0.8, "Se": -1.13}, "mean_basin_volumes_Å3": {"Ba": 28.4, "In": 26.5, "Se": 39.7}}, "structure": {"cell": {"a": 7.921, "b": 9.167, "c": 7.891, "beta": 110.49}, "sites": [["Ba", "4e", 0.2391, 0.1242, 0.5011], ["In", "4e", 0.2966, 0.6712, 0.606], ["Se", "4e", 0.0644, 0.6865, 0.8086], ["Se", "4e", 0.4692, 0.104, 0.2301]], "relaxed_in": "r²SCAN+rVV10", "starting_structure": "a calculated one from the Alexandria database"}, "ground_state": {"method": "r²SCAN+rVV10", "program": "our DFT code", "energy_above_hull_meV_per_atom": 149, "magnetic_order": "none"}, "run_times": {"this_property": ["Our DFT code, r²SCAN+rVV10 single point with Bader charges (16 atoms, 180 k-points): 20 s on 16 vCPUs (AMD EPYC)."]}}